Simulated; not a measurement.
{"formula": "LaCu2GaSi", "space_group": "I4mm", "property": "plasma frequency and Fermi velocity", "method": {"name": "r²SCAN", "program": "The DFT code and BoltzTraP2 26.3.1", "known_error": "In our tests on 28 metals, its plasma frequencies missed the measured ones by 13% in the median and were mostly too high, most of all in the magnets Fe and FeSn, at 1.7 and 2.6 times the measured."}, "notes": ["BoltzTraP2 interpolated the bands from 210 irreducible k-points. The sums over the Fermi surface are at 300 K, without spin–orbit coupling. The plasma frequency is Drude's, unscreened. All electrons are taken to have one mean free path λ, which isn't calculated. Correlations that make electrons heavier are left out."], "caution": "The crystal's structure or ground state is in some doubt; see the notes after the results.", "values": {"plasma_frequency_eV": 5.48, "rms_fermi_velocity_1e5_m_per_s": 7.44, "resistivity_times_mean_free_path_1e-16_ohm_m2": 12.8, "lowest_plasma_frequency_eV": 5.14, "highest_plasma_frequency_eV": 6.09, "resistivity_times_mean_free_path_along_best_axis_1e-16_ohm_m2": 11.1, "resistivity_times_mean_free_path_along_worst_axis_1e-16_ohm_m2": 14.0}, "structure": {"cell": {"a": 4.211, "c": 9.985}, "sites": [["La", "2a", 0, 0, 0], ["Cu", "4b", 0, 0.5, 0.2436], ["Ga", "2a", 0, 0, 0.3747], ["Si", "2a", 0, 0, 0.6276]], "relaxed_in": "r²SCAN", "starting_structure": "a calculated one from the Open Quantum Materials Database"}, "ground_state": {"method": "r²SCAN", "program": "dft", "energy_above_hull_meV_per_atom": 11, "magnetic_order": "none"}, "notes_on_the_results": {"notes": ["The plasma frequency is 5.14 eV in the ab plane and 6.09 along c, with a root mean square of 5.48. On their own k-mesh, these sums have 0.37 states per eV and atom at the Fermi level.", "The resistivity times λ is 14.0 × 10⁻¹⁶ Ω m² in the ab plane and 11.1 along c, with a harmonic mean of 12.8.", "The remaining notes are on the crystal's structure and ground state.", "The crystal lies 11 meV per atom above another structure of this formula, one built by analogy with a form of LaCu₂GaGe, in space group P4/nmm."]}, "run_times": {"this_property": ["r²SCAN single point with band energies, 3 runs (5 atoms, 512 k-points): from 12 s (bands at 89 k-points) to 25 s (bands at 320 k-points) on 4 vCPUs (AMD EPYC), summing to 52 s.", "BoltzTraP2, band interpolation and Boltzmann transport, 2 runs (5 atoms, 3 bands): 6 s (89 irreducible k-points) and 7 s (210 irreducible k-points) on 4 vCPUs (AMD EPYC).", "Together these used 4.3 vCPU-minutes."]}}